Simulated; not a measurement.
{"formula": "MgSb2O6", "space_group": "P4_2/mnm", "property": "phonon spectrum", "method": {"name": "harmonic phonons by finite displacements in r²SCAN", "program": "The DFT code for the forces and phonopy 4.13 for the interpolation, with our own scripts for the force constants and sums", "known_error": "In our tests of r²SCAN on insulators without moments, the highest optical frequency at Γ, without any longitudinal shift, was typically 1.3% from the measured one (91 crystals) and the entropy at 298 K 1.2% (62), with nine in ten within about 6 and 4%, but one soft polar mode was 30% too low."}, "notes": ["The force constants are from frozen waves at 8 distinct wavevectors, on a superlattice that is at least 13 Å across.", "The LO–TO splitting is from Born charges and ε∞ found by perturbation theory with r²SCAN.", "The sums over the modes are given whether or not the crystal survives to each temperature, and leave out anharmonicity and thermal expansion.", "An instability between the calculated wavevectors could be missed, as could a weak one to a uniform strain.", "The Debye temperature is that of a Debye spectrum with the same mean frequency, and can lie far from the usual one, which rests on the sound waves.", "The dispersion's lines are in the reciprocal axes of the conventional cell, and run from Γ up to the wave that doubles the primitive cell. A point with * is interpolated, which is least sure for the lowest branches, and can make a real mode imaginary. At ζ = 0 the longitudinal modes have their shift for that direction.", "The values leave out spin–orbit coupling.", "The remaining notes are on the crystal's structure and ground state.", "The gap in r²SCAN is typically 20 to 30% too narrow, by our tests."], "structure": {"cell": {"a": 4.668, "c": 9.264}, "sites": [["Mg", "2a", 0, 0, 0], ["Sb", "4e", 0, 0, 0.3323], ["O", "4f", 0.3101, 0.3101, 0], ["O", "8j", 0.3016, 0.3016, 0.328]], "relaxed_in": "r²SCAN", "starting_structure": "a measured one from the Crystallography Open Database"}, "values": {"has_imaginary_modes": false, "highest_frequency_cm-1": 801, "optical_frequencies_at_gamma_cm-1": [114, 114, 124, 182, 182, 187, 198, 237, 237, 249, 251, 274, 274, 281, 281, 290, 290, 320, 322, 322, 322, 359, 359, 362, 389, 396, 408, 468, 468, 483, 507, 507, 530, 544, 555, 555, 596, 596, 610, 614, 639, 639, 650, 650, 657, 667, 698, 722, 730, 779, 799], "frequencies_at_zone_boundary_cm-1": {"Z": [71, 71, 74, 74, 140, 140, 155, 155, 194, 194, 231, 231, 265, 265, 274, 274, 278, 278, 288, 288, 292, 292, 335, 335, 348, 348, 393, 393, 400, 400, 483, 483, 493, 493, 539, 539, 559, 559, 596, 596, 603, 603, 637, 637, 651, 651, 662, 662, 704, 704, 728, 728, 798, 798], "M": [103, 103, 129, 129, 145, 145, 158, 158, 188, 188, 252, 252, 255, 255, 279, 279, 282, 282, 288, 288, 293, 293, 346, 346, 350, 350, 393, 393, 422, 422, 475, 475, 511, 511, 514, 514, 519, 519, 564, 564, 568, 568, 610, 610, 637, 637, 651, 651, 730, 730, 765, 765, 780, 780], "A": [113, 113, 115, 115, 150, 150, 179, 179, 198, 198, 252, 252, 255, 255, 260, 260, 282, 282, 288, 288, 294, 294, 301, 301, 393, 393, 397, 397, 408, 408, 493, 493, 505, 505, 508, 508, 517, 517, 568, 568, 568, 568, 609, 609, 634, 634, 652, 652, 729, 729, 766, 766, 779, 779], "X": [125, 125, 157, 157, 170, 170, 176, 176, 184, 184, 223, 223, 252, 252, 255, 255, 270, 270, 301, 301, 307, 307, 345, 345, 346, 346, 397, 397, 402, 402, 456, 456, 501, 501, 522, 522, 522, 522, 536, 536, 574, 574, 630, 630, 658, 658, 668, 668, 730, 730, 762, 762, 796, 796], "R": [132, 132, 163, 163, 164, 164, 173, 173, 216, 216, 219, 219, 233, 233, 266, 266, 275, 275, 290, 290, 294, 294, 322, 322, 365, 365, 377, 377, 420, 420, 476, 476, 486, 486, 517, 517, 532, 532, 547, 547, 563, 563, 631, 631, 659, 659, 667, 667, 729, 729, 770, 770, 789, 789]}, "dispersion_cm-1": {"(ζ, 0, 0)": {"ζ = 0": [0, 0, 0, 114, 114, 124, 182, 183, 187, 198, 237, 237, 249, 251, 274, 275, 281, 290, 290, 320, 320, 322, 322, 336, 359, 362, 389, 396, 404, 408, 468, 468, 483, 507, 512, 530, 544, 555, 555, 596, 603, 610, 614, 639, 639, 650, 657, 667, 698, 722, 730, 779, 795, 799], "ζ = 1/4*": [72, 97, 113, 124, 137, 150, 166, 178, 194, 195, 222, 240, 245, 255, 263, 277, 284, 287, 289, 304, 310, 315, 328, 339, 348, 377, 378, 396, 404, 407, 458, 462, 502, 504, 506, 523, 535, 546, 549, 558, 579, 598, 615, 630, 654, 656, 663, 674, 722, 730, 732, 776, 795, 797], "ζ = 1/2": [125, 125, 157, 157, 170, 170, 176, 176, 184, 184, 223, 223, 252, 252, 255, 255, 270, 270, 301, 301, 307, 307, 345, 345, 346, 346, 397, 397, 402, 402, 456, 456, 501, 501, 522, 522, 522, 522, 536, 536, 574, 574, 630, 630, 658, 658, 668, 668, 730, 730, 762, 762, 796, 796]}, "(ζ, ζ, 0)": {"ζ = 0": [0, 0, 0, 114, 114, 124, 182, 183, 187, 198, 237, 237, 249, 251, 274, 275, 281, 290, 290, 320, 320, 322, 322, 336, 359, 362, 389, 396, 404, 408, 468, 468, 483, 507, 512, 530, 544, 555, 555, 596, 603, 610, 614, 639, 639, 650, 657, 667, 698, 722, 730, 779, 795, 799], "ζ = 1/4": [71, 97, 120, 151, 156, 162, 177, 178, 191, 193, 200, 244, 251, 259, 263, 270, 282, 284, 287, 298, 308, 311, 334, 340, 345, 372, 382, 396, 405, 415, 452, 472, 497, 506, 512, 514, 532, 534, 555, 560, 564, 603, 611, 638, 640, 650, 656, 668, 724, 734, 744, 775, 783, 798], "ζ = 1/2": [103, 103, 129, 129, 145, 145, 158, 158, 188, 188, 252, 252, 255, 255, 279, 279, 282, 282, 288, 288, 293, 293, 346, 346, 350, 350, 393, 393, 422, 422, 475, 475, 511, 511, 514, 514, 519, 519, 564, 564, 568, 568, 610, 610, 637, 637, 651, 651, 730, 730, 765, 765, 780, 780]}, "(0, 0, ζ)": {"ζ = 0": [0, 0, 0, 114, 114, 124, 182, 182, 187, 198, 237, 237, 249, 251, 274, 274, 281, 281, 290, 290, 320, 322, 322, 322, 359, 359, 362, 389, 397, 408, 468, 468, 507, 507, 530, 544, 555, 555, 596, 596, 600, 610, 639, 639, 650, 650, 657, 667, 698, 711, 722, 730, 797, 799], "ζ = 1/4*": [38, 38, 74, 101, 101, 133, 182, 183, 188, 188, 234, 234, 243, 267, 274, 274, 279, 279, 289, 289, 301, 313, 327, 327, 355, 355, 375, 393, 399, 406, 474, 474, 502, 502, 533, 543, 557, 557, 596, 596, 600, 607, 638, 638, 650, 650, 659, 666, 699, 709, 724, 730, 797, 798], "ζ = 1/2": [71, 71, 74, 74, 140, 140, 155, 155, 194, 194, 231, 231, 265, 265, 274, 274, 278, 278, 288, 288, 292, 292, 335, 335, 348, 348, 393, 393, 400, 400, 483, 483, 493, 493, 539, 539, 559, 559, 596, 596, 603, 603, 637, 637, 651, 651, 662, 662, 704, 704, 728, 728, 798, 798]}}, "density_of_states": {"bin_width_cm-1": 50, "percent_of_modes": [0, 1, 6, 10, 6, 13, 8, 6, 4, 6, 10, 6, 6, 6, 5, 7, 0]}, "mean_frequency_cm-1": 416, "mean_frequency_by_element_cm-1": {"Mg": 342, "Sb": 244, "O": 486}, "debye_temperature_of_the_mean_frequency_K": 798, "widest_gap_cm-1": 30, "branch_groups": [{"branches": 30, "range_cm-1": [0, 422], "kinetic_energy_percent": {"O": 46, "Sb": 36, "Mg": 18}}, {"branches": 18, "range_cm-1": [452, 674], "kinetic_energy_percent": {"O": 92}}, {"branches": 6, "range_cm-1": [698, 801], "kinetic_energy_percent": {"O": 95}}], "zero_point_energy_meV_per_atom": 77.4, "vibrational_free_energy_meV_per_atom": {"50 K": 77, "100 K": 77, "200 K": 70, "298 K": 58, "600 K": -14, "1000 K": -164}, "vibrational_entropy_J_per_K_mol_atoms": {"50 K": 0.5, "100 K": 2.8, "200 K": 9.2, "298 K": 15.4, "600 K": 29.7, "1000 K": 41.7}, "isochoric_heat_capacity_J_per_K_mol_atoms": {"50 K": 1.5, "100 K": 5.7, "200 K": 13.2, "298 K": 17.7, "600 K": 22.6, "1000 K": 24.1}, "isochoric_specific_heat_at_298_K_J_per_g_K": 0.438, "mean_on_site_force_constant_N_per_m": {"Mg": 183, "Sb": 578, "O": 257}, "rms_displacement_along_one_axis_at_298_K_Å": {"Mg": 0.067, "Sb": 0.05, "O": 0.071}, "rms_displacement_along_one_axis_at_0_K_Å": {"Mg": 0.048, "Sb": 0.028, "O": 0.052}, "rms_displacement_by_axis_at_298_K_Å": {"Mg": {"c": 0.059, "perpendicular to c": 0.071}, "Sb": {"c": 0.045, "perpendicular to c": 0.052}, "O": {"c": 0.062, "perpendicular to c": 0.075}}}, "measured": ["Measured: standard entropy 139.3 J/(mol K), or 15.48 J/(K·mol of atoms) (bystromite (tetragonal), powder, 298 K, relaxation calorimetry).", "Measured: standard entropy 139.3 J/(mol K) (bystromite (tetragonal), powder, 298 K, relaxation calorimetry)."], "ground_state": {"method": "r²SCAN", "program": "dft", "energy_above_hull_meV_per_atom": 0, "magnetic_order": "none"}, "notes_on_the_results": {"notes": ["The optical frequencies at Γ are without the shift of the longitudinal modes, which takes none above the highest.", "The zone's boundary is listed only where a wave doubles the cell. The softest mode there has 72% of its kinetic energy on Sb and 22% on O, and moves the atoms mostly perpendicular to c. Sb moves furthest."]}, "run_times": {"this_property": ["r²SCAN single point (18 atoms, 128 k-points): 19 s on 4 vCPUs (AMD EPYC).", "r²SCAN single point, 25 runs: from 10 s (18 atoms, 128 k-points) to 31 s (36 atoms, 64 k-points) on 16 vCPUs (AMD EPYC), summing to 9.2 min.", "r²SCAN single point, 34 runs: from 21 s (36 atoms, 64 k-points) to 58 s (72 atoms, 32 k-points) on 16 vCPUs (AMD EPYC), summing to 21 min.", "r²SCAN DFPT permittivity and Born charges with their ground state (18 atoms, 64 k-points, further k-points of its own for the field's response): 65 s on 4 vCPUs (Intel Xeon 6975P-C).", "phonopy, phonon spectrum and thermal properties from given force constants (18 atoms): 4 s on 4 vCPUs (Intel Xeon).", "phonopy, phonon density of states from given force constants (18 atoms): 2 s on 4 vCPUs (Intel Xeon).", "phonopy, phonon dispersion from given force constants (18 atoms): 1 s on 4 vCPUs (Intel Xeon).", "Together these used 8.1 vCPU-hours."]}}